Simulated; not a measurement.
{"formula": "In2AlSb3", "space_group": "I-4m2", "property": "point defect", "of": {"defect": "In on Al's site"}, "method": {"name": "HSE06 supercell at one k-point, with the atoms held where r²SCAN+rVV10 left them after a search in PBEsol, and corrected for its size", "program": "VASP 6.6.1, with our DFT code for the band gap and the permittivities, and pydefect 0.10.1 for the correction", "known_error": "This sort of defect wasn't checked systematically, but donors' levels deeper than 0.1 eV were 0.3 eV from measured ones on average, and anion vacancies' 0.5 eV."}, "notes": ["Charges from +2 to −2 were calculated, in a supercell of 54 atoms whose images lie 13.6 Å apart. There, at one mean-value k-point, away from Γ, VASP relaxed twelve defect structures with PBEsol, and then, with r²SCAN+rVV10, the best at each charge that the defect held. A relaxation stops, often at its first step in the second functional, once it is predicted to gain under 4 meV more in the first or 8 meV in the second, and that gain is counted. One that runs out of steps may have up to 50 meV left. The size correction (after Kumagai and Oba) uses a static permittivity of 14.4 to 14.7 by axis.", "An electron that might trap itself beside it wasn't sought. Only the nearest neighbours are listed, so longer bonds may be left out.", "The remaining notes are on the crystal's structure and ground state.", "Without spin–orbit coupling, a narrow gap in r²SCAN+rVV10 of a compound of Sb, Te, Hg or Tl can be too wide as well as too narrow.", "With spin–orbit coupling a gap in r²SCAN+rVV10 is usually too narrow, so it needn't be nearer the real one than the gap without."], "values": {"host_band_gap_eV": 0.94, "stable_charges": [0], "transition_levels": []}, "structure": {"cell": {"a": 4.519, "c": 19.214}, "sites": [["In", "4e", 0, 0, 0.3365], ["Al", "2a", 0, 0, 0], ["Sb", "2c", 0, 0.5, 0.25], ["Sb", "4f", 0, 0.5, 0.5762]], "relaxed_in": "r²SCAN+rVV10", "starting_structure": "a calculated one, made by putting other elements into a structure from the Materials Project or the Crystallography Open Database and relaxing it with the learned potential PET-OMat"}, "ground_state": {"method": "r²SCAN+rVV10", "program": "our DFT code", "energy_above_hull_meV_per_atom": 8, "magnetic_order": "none"}, "notes_on_the_results": {"notes": ["VASP then ran HSE06 on one of the defect's structures and on the perfect cell, with the atoms held. Those are the states that were stable in r²SCAN or might become so, and the hybrid hasn't tested any other charge. The valence-band top is the perfect cell's highest level, moved by r²SCAN's step from its k-point to the true top, and the gap of 0.9 eV is HSE06's by our DFT code. These values leave out spin–orbit coupling, which narrows the ground state's gap by 0.21 eV.", "The defect is neutral at every Fermi level, with no level found in the gap. No positive state was found to be stable in the gap. No negative state was found to be stable in the gap.", "Counting from the valence-band top, the study from r²SCAN+rVV10's energies, in the same gap, has no level in the gap.", "At a charge of 0, it has 4 Sb at 2.81 Å, where Al had 4 Sb at 2.69 Å."]}, "run_times": {"this_property": ["Our DFT code, r²SCAN single point, 2 runs (6 atoms): 7 s (75 k-points) and 12 s (243 k-points) on 4 vCPUs (AMD EPYC).", "Our DFT code, r²SCAN single point with band energies, 3 runs (6 atoms, 147 k-points): from 7 s (bands at 4 k-points) to 18 s (bands at 65 k-points) on 4 vCPUs (AMD EPYC), summing to 33 s.", "Our DFT code, HSE06 single point (6 atoms, 72 k-points): 26 s on 16 vCPUs (AMD EPYC).", "Our DFT code, r²SCAN DFPT Γ-point phonons, permittivity and Born charges with their ground state (6 atoms, 243 k-points, further k-points of its own for the field's response): 49 s on 16 vCPUs (AMD EPYC).", "pydefect, finite-size charge corrections, 11 runs: 2 to 3 s each on 4 vCPUs (Intel Xeon), summing to 26 s.", "Its runs, timed or not, include those on the perfect crystal, and the semilocal search for the defect's structures."]}}